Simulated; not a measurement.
{"formula": "Ag3VS4", "space_group": "C2/c", "property": "electric field gradients and quadrupole couplings", "method": {"name": "r²SCAN", "program": "dft", "known_error": "In our tests on 74 crystals, 83 quadrupole couplings of various elements lay typically 10% from the measured ones, and within 25% four times in five, though small ones can be far off."}, "notes": ["The gradients are for atoms at rest. Vzz is the tensor's principal value of largest size. A coupling is the size of eQVzz/h, for the isotope's tabulated quadrupole moment Q (Stone, IAEA, INDC(NDS)-0833, 2021). A site's number counts its element's sites in the structure's order.", "The remaining notes are on the crystal's structure and ground state.", "r²SCAN puts Cu's and Ag's filled d levels too high, so such a compound's gap is typically 0.6 to 1.1 eV too narrow, and can close."], "caution": "Some of these results are doubtful; see the notes after them.", "values": {"sites": {"Ag1": {"Vzz_1e21_V_per_m2": -15.9, "asymmetry": 0.43}, "Ag2": {"Vzz_1e21_V_per_m2": 9.13, "asymmetry": 0.78}, "V": {"Vzz_1e21_V_per_m2": -1.73, "asymmetry": 0.31, "Vzz_axis": "at 36° to its shortest bond (to S)", "isotope": "51V", "quadrupole_coupling_size_MHz": 2.17, "highest_NQR_line_MHz": 0.461}, "S1": {"Vzz_1e21_V_per_m2": 5.1, "asymmetry": 0.51, "isotope": "33S", "quadrupole_coupling_size_MHz": 8.55, "highest_NQR_line_MHz": 4.46}, "S2": {"Vzz_1e21_V_per_m2": 1.84, "asymmetry": 0.82, "isotope": "33S", "quadrupole_coupling_size_MHz": 3.09, "highest_NQR_line_MHz": 1.71}}}, "structure": {"cell": {"a": 12.321, "b": 5.743, "c": 11.607, "beta": 120.37}, "sites": [["Ag", "4a", 0, 0, 0], ["Ag", "8f", 0.2228, -0.2855, 0.357], ["V", "4e", 0, 0.3258, 0.25], ["S", "8f", 0.0884, 0.4718, 0.9284], ["S", "8f", 0.1368, 0.1026, 0.2327]], "relaxed_in": "r²SCAN", "starting_structure": "a calculated one from the Open Quantum Materials Database"}, "ground_state": {"method": "r²SCAN", "program": "dft", "energy_above_hull_meV_per_atom": 67, "magnetic_order": "none"}, "notes_on_the_results": {"notes": ["By Löwdin's projections, V's d orbitals hold 3.73 electrons, and dxy + dx²−y² − (dxz + dyz)/2 − dz² is −0.07, with z along the axis of Vzz. These counts move charge from anions to cations, so they compare only between sites with like neighbours, and to about 0.03 electron. A positive imbalance makes Vzz more positive, but uneven p orbitals, which aren't counted, often outweigh it.", "Where the asymmetry is near 1, Vzz's sign and axis say little.", "The remaining notes are on the crystal's structure and ground state.", "The crystal's relaxation moved far from the starting structure.", "The crystal lies 67 meV per atom above another structure of this formula, one from our own calculations in space group Pmn2_1."]}, "run_times": {"this_property": ["r²SCAN single point with electric field gradients (16 atoms, 120 k-points): 15 s on 16 vCPUs (Intel Xeon).", "r²SCAN single point (16 atoms, 120 k-points): 19 s on 16 vCPUs (Intel Xeon).", "Together these used 9.1 vCPU-minutes."]}}